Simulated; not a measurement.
{"material": "amorphous Si₅₅Ca₃₀Mg₁₅ oxide", "family": "silicate glasses and oxynitrides", "design": {"base": "Si", "second": "Mg", "second_percent": 15, "third": "Ca", "third_percent": 30, "fourth": null, "fourth_percent": 0, "nitrogen": 0}, "nominal_atomic_percent": {"Ca": 11.76, "Mg": 5.88, "O": 60.78, "Si": 21.57}, "method": "One cell of this glass, which learned potentials quenched from the melt and DFT then relaxed. One cell's values scatter about the glass's. Springs kept the hot anions from pairing. So fast a quench leaves more disorder than a real glass has, and the composition may really crystallise or unmix. VASP then calculated the cells in r²SCAN+rVV10 at one k-point, without spin. A cell counts as relaxed if no force is over 0.15 eV/Å. A learned potential proposes how the ions follow a strain or a field, and directions in which it slides are pinned. That can leave one cell's modulus a fifth too high. The moduli are Voigt's averages, an upper bound. Neighbours are counted within 1.32 times the cation's usual distance to its three nearest anions, and their means are over the cations. The mean bond length averages each kind of bond's median. The formation energy is from the elements' crystals and molecules, whose runs had their own cutoff and k-meshes, with no correction. The electrons' responses are plain r²SCAN's. The spectrum is of independent electrons on a finer mesh, with the empty bands raised by HSE06's shift. Tauc's line is fitted where α is 30,000 to 200,000 per cm, and no gap is given where it ends well below the cells' lowest transitions. The index is at 633 nm, from ε∞ in a finite field, with that spectrum's dispersion.", "check_against_measurements": {"summary": "Against measurements on dense films and bulk glasses of oxides and oxynitrides, this method's mean error, and its root-mean-square error in a change, were: density 1% low and 5% (45 cases); Young's modulus 18% low and 21% (29 cases); index 1% high and 3% (34 cases); dielectric constant κ 3% low and 37% (76 cases); Tauc gap 13% low and 23% (31 cases, and 1 with no value). Over amorphous materials of all sorts, they were 1% high and 2% for 50 bond lengths, and 1% high and 13% for 53 coordination numbers. No formation energy or thermal conductivity was compared.", "properties": {"density": {"bar": "met", "least_change_taken_as_resolved": "12%"}, "Young's modulus": {"bar": "missed, with an error in a change of 21% (23% among films), against a bar of 11% and 64% for predicting no change", "least_change_taken_as_resolved": "26%"}, "refractive index": {"bar": "missed, with an error in a change of 4.1% among films, against a bar of 3.5% and 19% for predicting no change", "least_change_taken_as_resolved": "7%"}, "dielectric constant κ": {"bar": "missed, with an error in a change of 37% (45% among films), against a bar of 15% and 90% for predicting no change", "least_change_taken_as_resolved": "45%"}, "Tauc gap": {"bar": "missed, with an error in a change of 23%, against a bar of 9% and 39% for predicting no change", "least_change_taken_as_resolved": "26%"}, "mean bond length": {"bar": "missed, with an error in a change of 2.7% among films, against a bar of 2% and 22% for predicting no change", "least_change_taken_as_resolved": "4%"}, "mean coordination number": {"bar": "missed, with an error in a change of 13% (15% among films), against a bar of 10% and 69% for predicting no change", "least_change_taken_as_resolved": "17%"}}}, "atoms_in_the_cell": {"Ca": 12, "Mg": 6, "O": 62, "Si": 22}, "density_g_per_cm3": 2.681, "youngs_modulus_gpa": 71.143, "mean_coordination": 4.7, "mean_bond_length_angstrom": 1.975, "formation_energy_ev_per_atom": -3.123, "bulk_modulus_gpa": 45.198, "shear_modulus_gpa": 28.741, "failures": [], "structure_from_the_learned_potential": {"cubic_cell_side_angstrom": 11.184, "positions_angstrom": {"Ca": [[8.457, 7.405, 8.641], [0.48, 4.075, 0.889], [0.188, 9.275, 2.968], [6.61, 8.835, 6.015], [10.328, 4.081, 6.616], [3.314, 11.03, 3.221], [8.854, 1.296, 5.186], [1.7, 6.091, 4.265], [6.162, 8.354, 1.47], [8.45, 6.702, 3.962], [6.091, 0.335, 1.01], [8.477, 3.109, 9.57]], "Mg": [[9.787, 7.642, 0.185], [7.862, 3.495, 1.856], [1.337, 0.534, 5.248], [3.917, 5.505, 1.705], [0.856, 0.662, 1.341], [0.755, 2.327, 3.368]], "O": [[4.444, 1.422, 2.108], [2.993, 8.096, 0.281], [2.412, 2.099, 4.59], [4.0, 1.814, 9.85], [7.7, 6.718, 6.318], [10.11, 11.183, 0.416], [2.949, 10.613, 5.401], [8.074, 1.718, 0.957], [6.496, 6.192, 9.692], [5.607, 6.093, 1.004], [2.036, 3.519, 9.996], [0.55, 4.919, 8.329], [8.171, 0.098, 9.674], [7.935, 10.345, 4.946], [7.515, 4.014, 5.66], [1.443, 6.939, 9.828], [2.309, 7.095, 6.541], [3.823, 6.682, 3.314], [0.373, 7.694, 1.065], [7.039, 2.777, 3.463], [9.239, 0.217, 2.948], [10.097, 6.379, 9.861], [0.646, 2.368, 7.943], [3.588, 3.825, 3.027], [7.984, 7.003, 0.54], [5.998, 4.943, 7.461], [0.609, 4.367, 3.083], [10.605, 2.083, 1.766], [7.486, 4.339, 0.124], [4.411, 9.833, 1.624], [4.263, 6.706, 8.325], [11.114, 7.357, 7.591], [4.499, 4.379, 9.44], [3.248, 0.157, 7.922], [1.529, 9.448, 7.26], [10.646, 3.294, 10.151], [5.992, 5.225, 3.992], [9.176, 8.734, 3.13], [0.592, 8.205, 4.998], [7.196, 9.23, 8.163], [6.316, 7.758, 3.816], [2.736, 4.6, 5.45], [9.151, 4.731, 2.687], [6.452, 9.648, 10.787], [4.855, 6.933, 5.748], [9.62, 9.084, 10.047], [4.146, 8.969, 7.077], [3.564, 10.482, 10.373], [10.93, 0.519, 6.296], [10.677, 0.217, 9.021], [10.289, 2.946, 4.548], [2.128, 5.722, 0.917], [10.318, 5.566, 4.889], [1.888, 10.266, 1.247], [5.69, 0.126, 8.927], [4.003, 3.587, 0.595], [7.031, 10.192, 2.407], [1.965, 2.273, 1.58], [9.278, 2.062, 7.541], [4.949, 3.056, 5.126], [0.914, 0.263, 3.367], [8.604, 4.857, 7.92]], "Si": [[1.683, 7.129, 0.27], [0.665, 3.477, 9.13], [10.636, 1.196, 7.712], [5.188, 6.66, 4.15], [8.27, 10.067, 3.382], [6.326, 3.704, 4.528], [3.218, 9.672, 0.568], [5.314, 5.572, 8.763], [0.205, 6.43, 8.942], [3.387, 3.395, 4.687], [9.399, 1.042, 1.53], [7.475, 5.188, 6.823], [4.126, 0.309, 9.266], [3.504, 2.659, 1.868], [10.311, 4.398, 3.762], [2.978, 10.114, 6.905], [9.646, 10.667, 10.057], [6.878, 10.236, 9.378], [3.85, 7.355, 6.925], [3.624, 3.321, 10.223], [6.927, 5.853, 0.119], [0.975, 8.092, 6.538]]}}, "structure_relaxed_by_dft": {"cubic_cell_side_angstrom": 11.148, "positions_angstrom": {"Ca": [[8.507, 7.379, 8.566], [0.449, 4.072, 0.875], [0.209, 9.23, 2.946], [6.588, 8.809, 5.99], [10.315, 4.059, 6.594], [3.282, 11.016, 3.204], [8.772, 1.311, 5.184], [1.679, 6.068, 4.273], [6.128, 8.337, 1.462], [8.423, 6.694, 3.916], [6.061, 0.348, 0.997], [8.459, 3.121, 9.539]], "Mg": [[9.757, 7.608, 0.208], [7.815, 3.482, 1.85], [1.296, 0.526, 5.215], [3.89, 5.494, 1.698], [0.846, 0.664, 1.304], [0.742, 2.319, 3.34]], "O": [[4.446, 1.437, 2.133], [3.014, 8.048, 0.309], [2.395, 2.078, 4.565], [4.072, 1.782, 9.872], [7.691, 6.703, 6.258], [10.065, 11.135, 0.421], [2.902, 10.56, 5.375], [8.029, 1.717, 0.932], [6.502, 6.195, 9.668], [5.581, 6.069, 1.008], [2.073, 3.463, 9.939], [0.585, 4.902, 8.299], [8.149, 0.078, 9.626], [7.897, 10.317, 4.929], [7.494, 3.979, 5.655], [1.453, 6.956, 9.782], [2.28, 7.078, 6.547], [3.786, 6.659, 3.317], [0.384, 7.66, 1.074], [7.009, 2.752, 3.462], [9.196, 0.249, 2.95], [10.084, 6.318, 9.872], [0.658, 2.347, 7.877], [3.566, 3.829, 3.045], [7.964, 6.98, 0.596], [5.992, 4.964, 7.428], [0.607, 4.359, 3.069], [10.561, 2.096, 1.739], [7.462, 4.323, 0.116], [4.399, 9.837, 1.61], [4.242, 6.693, 8.331], [11.039, 7.327, 7.582], [4.534, 4.35, 9.413], [3.217, 0.204, 7.883], [1.495, 9.428, 7.269], [10.64, 3.261, 10.094], [5.966, 5.21, 3.997], [9.161, 8.723, 3.107], [0.572, 8.183, 4.991], [7.203, 9.162, 8.127], [6.284, 7.745, 3.804], [2.688, 4.577, 5.474], [9.109, 4.716, 2.675], [6.417, 9.614, 10.743], [4.828, 6.93, 5.748], [9.61, 9.031, 10.009], [4.111, 8.959, 7.087], [3.556, 10.406, 10.292], [10.856, 0.489, 6.263], [10.659, 0.216, 8.998], [10.254, 2.927, 4.531], [2.114, 5.672, 0.883], [10.28, 5.55, 4.88], [1.874, 10.232, 1.204], [5.678, 0.086, 8.826], [4.004, 3.59, 0.611], [7.012, 10.168, 2.38], [1.96, 2.272, 1.576], [9.242, 2.066, 7.524], [4.919, 3.049, 5.143], [0.892, 0.259, 3.331], [8.605, 4.866, 7.888]], "Si": [[1.691, 7.099, 0.267], [0.702, 3.445, 9.076], [10.593, 1.18, 7.68], [5.158, 6.643, 4.151], [8.246, 10.051, 3.365], [6.294, 3.686, 4.528], [3.215, 9.639, 0.548], [5.316, 5.57, 8.745], [0.214, 6.397, 8.926], [3.357, 3.383, 4.699], [9.354, 1.049, 1.52], [7.47, 5.182, 6.789], [4.129, 0.298, 9.214], [3.495, 2.666, 1.882], [10.271, 4.382, 3.749], [2.943, 10.098, 6.893], [9.623, 10.618, 10.023], [6.86, 10.178, 9.328], [3.823, 7.342, 6.931], [3.658, 3.296, 10.2], [6.911, 5.843, 0.13], [0.944, 8.073, 6.536]]}}, "run_times": ["melt and quench on the learned potential PET-MAD-S 1.6 (with VASP's single points, to correct its pressure), 6 runs (102 atoms): 8,288 to 9,373 s each on 4 vCPUs (AMD EPYC).", "r²SCAN+rVV10 relaxation in VASP, 6 runs (102 atoms): 305 to 714 s each on 16 vCPUs (AMD EPYC, Intel Xeon).", "r²SCAN response to a field in VASP, 4 runs (102 atoms): 873 to 1,743 s each on 16 vCPUs (AMD EPYC, Intel Xeon).", "r²SCAN+rVV10 force constants in VASP, 4 runs (102 atoms): 636 to 1,038 s each on 16 vCPUs (AMD EPYC).", "r²SCAN+rVV10 elastic constants in VASP, 6 runs (102 atoms): 968 to 1,094 s each on 16 vCPUs (AMD EPYC, Intel Xeon).", "HSE06 levels in VASP, 4 runs (102 atoms): 175 to 229 s each on 16 vCPUs (AMD EPYC).", "r²SCAN optical spectrum in VASP, 4 runs (102 atoms): 714 to 1,046 s each on 16 vCPUs (AMD EPYC)."]}